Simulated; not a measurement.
{"formula": "RbY(SeO3)Cl2", "space_group": "P-1", "property": "band gap under pressure", "method": {"name": "r²SCAN, from cells of slightly less and more volume with the shape and atoms relaxed, at 0 K", "program": "dft", "known_error": "In our tests of r²SCAN on nine mostly stiff crystals without moments, the gap's dE/d ln V was on average 1.0 eV from the measured one and its dE/dP 7 meV per GPa, though a soft crystal's error per GPa can be many times that."}, "notes": ["The remaining notes are on the crystal's structure and ground state.", "The gap in r²SCAN is typically 20 to 30% too narrow, by our tests."], "caution": "Some of these results are doubtful; see the notes after them.", "values": {"gap_slope_with_pressure_meV_per_GPa": -72.5, "gap_slope_with_log_volume_eV": 1.67, "least_direct_gap_slope_with_log_volume_eV": null, "hydrostatic_bulk_modulus_GPa": 23.1}, "structure": {"cell": {"a": 6.585, "b": 6.991, "c": 8.833, "alpha": 80.98, "beta": 74.71, "gamma": 88.88}, "sites": [["Rb", "2i", 0.2349, 0.2188, 0.3847], ["Y", "2i", 0.1399, 0.7529, 0.9804], ["Se", "2i", 0.3689, 0.2601, 0.9117], ["Cl", "2i", 0.1048, 0.6875, 0.2889], ["Cl", "2i", 0.2438, 0.8293, 0.6654], ["O", "2i", 0.1829, 0.0765, 0.985], ["O", "2i", 0.1858, 0.4301, 0.9708], ["O", "2i", 0.4969, 0.7592, 0.9499]], "relaxed_in": "r²SCAN", "starting_structure": "a calculated one from the Materials Cloud three-dimensional crystals database, as copied in the data set Massive Atomic Diversity"}, "ground_state": {"method": "r²SCAN", "program": "dft", "energy_above_hull_meV_per_atom": 0, "band_gap_eV": 4.93, "magnetic_order": "none"}, "notes_on_the_results": {"notes": ["With 2% less and more volume (steps of 0.02 in ln V), and the shape and atoms relaxed, the pressure changes by +0.49 and −0.44 GPa, which is a bulk modulus of 23.1 GPa. Each 1% of volume changes a by 0.11%, b by 0.17% and c by 0.74%, and the angles too.", "The r²SCAN gap changes by −35 meV when squeezed and by +31 meV when stretched, so dE/d ln V is 1.67 eV and dE/dP is −72.5 meV per GPa.", "The least direct gap changes by −32 meV when squeezed and by +20 meV when stretched. Those make no single slope. The squeezed side alone gives a dE/d ln V of 1.62 eV and the stretched side 1.01, and neither counts as a result."]}, "run_times": {"this_property": ["r²SCAN relaxation in a fixed cell, 9 runs (16 atoms, 120 k-points): from 35 s (5 steps) to 51 s (6 steps) on 16 vCPUs (AMD EPYC), summing to 6.2 min.", "r²SCAN single point with band energies, 3 runs (16 atoms, 30 k-points): from 10 s (bands at 51 k-points) to 14 s (bands at 79 k-points) on 16 vCPUs (AMD EPYC), summing to 35 s.", "Together these used 1.8 vCPU-hours."]}}